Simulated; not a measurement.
{"formula": "Ta6V7", "space_group": "R-3m", "property": "Bader charges", "method": {"name": "r²SCAN, with Bader's analysis of the density", "program": "our DFT code", "known_error": "In our tests on over 100 crystals, our DFT code's and VASP's mean charges of an element differed by 0.01 e in the median, and by about 0.3 e at most, in perchlorates, where our DFT code's match a calculation with all the electrons."}, "notes": ["Sites are numbered by element in the order of the structure's list, and are given only where an element's atoms differ by 0.05 e or more.", "A Bader charge is not an oxidation state: in a salt it's usually smaller, and in an alloy it also counts how the atoms share the space.", "Our own script averages the atoms' charges, and gives any maximum of the density on a bond between two like atoms of a non-metal or metalloid to those atoms.", "Electrons between the atoms, as in an electride, count as an atom's unless the density has a maximum there.", "The values leave out spin–orbit coupling."], "values": {"mean_charges_e": {"Ta": 0.06, "V": -0.05}, "charges_of_unlike_sites_e": {"Ta1": 0.09, "Ta2": 0.28, "Ta3": -0.2, "V1": -0.11, "V2": -0.04}, "mean_basin_volumes_Å3": {"Ta": 18.3, "V": 13.2}}, "structure": {"cell": {"a": 5.014, "c": 27.91}, "sites": [["Ta", "6c", 0, 0, 0.1672], ["Ta", "6c", 0, 0, 0.3513], ["Ta", "6c", 0, 0, 0.4543], ["V", "3a", 0, 0, 0], ["V", "18h", 0.1657, 0.8343, 0.7408]], "relaxed_in": "r²SCAN", "starting_structure": "a calculated one from the Open Quantum Materials Database"}, "ground_state": {"method": "r²SCAN", "program": "our DFT code", "energy_above_hull_meV_per_atom": 20, "magnetic_order": "none"}, "run_times": {"this_property": ["Our DFT code, r²SCAN single point with Bader charges (13 atoms, 500 k-points): 73 s on 4 vCPUs (AMD EPYC)."]}}